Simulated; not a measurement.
{"material": "amorphous Ge₄₃Te₅₇", "family": "selector and phase-change alloys", "design": {"base": "Te", "second": "Ge", "second_percent": 43, "third": null, "third_percent": 0, "fourth": null, "fourth_percent": 0}, "nominal_atomic_percent": {"Ge": 43.0, "Te": 57.0}, "method": "One cell of this glass, which learned potentials quenched from the melt and DFT then relaxed. One cell's values scatter about the glass's. The melts were cooled under a load, which was chosen to bring six trial glasses near their measured densities. So fast a quench leaves more disorder than a real glass has, and the composition may really crystallise or unmix. VASP then calculated the cells in r²SCAN+rVV10 at one k-point, without spin. A cell counts as relaxed if no force is over 0.15 eV/Å. A learned potential proposes how the ions follow a strain or a field, and directions in which it slides are pinned. That can leave one cell's modulus a fifth too high. The moduli are Voigt's averages, an upper bound. Neighbours are counted within 0.4 Å of the sum of their covalent radii but not across four-membered rings, and their means are over the atoms. The mean bond length averages each kind of bond's median. The formation energy is from the elements' crystals and molecules, whose runs had their own cutoff and k-meshes, with no correction. The electrons' responses are plain r²SCAN's. The spectrum is of independent electrons on a finer mesh, with the empty bands raised by HSE06's shift. Tauc's line is fitted where α is 100,000 to 400,000 per cm. The index is at 1550 nm, from that spectrum alone. The index leaves out the defects' absorption, below the Tauc gap or under 0.25 eV in r²SCAN. A nearly gapless cell's index can be a fifth from the others'.", "check_against_measurements": {"summary": "Against measurements on chalcogenide films and glasses, this method's mean error, and its root-mean-square error in a change, were: density 3% low and 4% (32 cases, and 1 with no value); Young's modulus 14% low and 20% (32 cases); index 7% high and 11% (18 cases); dielectric constant κ 4% high and 24% (8 cases, and 2 with no value); Tauc gap 22% low and 29% (27 cases). Over amorphous materials of all sorts, they were 1% high and 2% for 50 bond lengths, and 1% high and 13% for 53 coordination numbers. Between like materials the Tauc gap did no better than predicting no change. There were too few cases to judge dielectric constant κ. No formation energy or thermal conductivity was compared.", "properties": {"density": {"bar": "met", "least_change_taken_as_resolved": "10%"}, "Young's modulus": {"bar": "missed, with an error in a change of 20%, against a bar of 13% and 44% for predicting no change", "least_change_taken_as_resolved": "22%"}, "refractive index": {"bar": "missed, with an error in a change of 11%, against a bar of 3.5% and 22% for predicting no change", "least_change_taken_as_resolved": "13%"}, "mean bond length": {"bar": "missed, with an error in a change of 2.7% among films, against a bar of 2% and 22% for predicting no change", "least_change_taken_as_resolved": "4%"}, "mean coordination number": {"bar": "missed, with an error in a change of 13% (15% among films), against a bar of 10% and 69% for predicting no change", "least_change_taken_as_resolved": "17%"}}, "failed": {"Tauc gap, between like materials": "an error in a change of 29%, against a bar of 9% and 24% for predicting no change"}}, "atoms_in_the_cell": {"Ge": 43, "Te": 57}, "density_g_per_cm3": 5.483, "youngs_modulus_gpa": 29.23, "mean_coordination": 2.88, "mean_bond_length_angstrom": 2.722, "formation_energy_ev_per_atom": 0.052, "refractive_index": 4.725, "tauc_gap_ev": 0.492, "bulk_modulus_gpa": 21.092, "shear_modulus_gpa": 11.517, "electronic_dielectric_constant": 17.498, "hse06_gap_between_levels_at_gamma_ev": 0.721, "failures": [], "structure_from_the_learned_potential": {"cubic_cell_side_angstrom": 14.444, "positions_angstrom": {"Ge": [[1.612, 4.579, 9.428], [13.806, 12.565, 7.514], [2.987, 1.778, 7.165], [0.462, 12.913, 3.623], [10.611, 9.895, 3.6], [12.32, 9.0, 0.389], [13.362, 8.26, 10.649], [5.603, 13.34, 6.949], [13.463, 9.089, 5.259], [9.439, 7.123, 9.665], [3.65, 13.161, 2.902], [2.624, 9.317, 3.687], [6.935, 0.642, 2.645], [4.079, 10.42, 14.385], [5.745, 1.294, 9.696], [10.434, 13.162, 2.191], [12.305, 0.065, 13.913], [9.136, 5.406, 11.436], [5.59, 11.84, 10.233], [1.165, 7.228, 2.464], [12.525, 0.806, 5.592], [5.133, 9.179, 3.106], [8.5, 4.782, 6.757], [9.977, 9.209, 10.915], [2.662, 7.635, 11.53], [12.922, 11.885, 11.553], [1.641, 5.828, 6.829], [1.449, 1.252, 0.216], [5.722, 4.513, 13.098], [11.987, 5.894, 2.593], [8.737, 2.003, 12.5], [14.421, 1.394, 11.309], [11.784, 4.19, 9.376], [12.125, 2.394, 1.031], [9.063, 13.16, 13.147], [6.217, 10.85, 6.991], [2.143, 10.063, 10.538], [11.742, 3.254, 5.42], [8.846, 3.902, 2.911], [4.257, 4.932, 4.275], [4.441, 5.889, 0.545], [8.066, 12.62, 9.995], [0.43, 10.405, 6.782]], "Te": [[7.633, 0.179, 8.006], [6.501, 3.219, 1.95], [7.732, 6.465, 13.441], [8.914, 11.882, 3.796], [9.917, 8.363, 1.67], [2.484, 4.855, 2.036], [12.622, 14.373, 3.02], [10.259, 4.571, 0.801], [13.691, 6.613, 0.607], [6.902, 9.291, 5.024], [4.569, 0.535, 5.192], [10.964, 8.926, 5.984], [6.416, 8.126, 11.464], [3.914, 11.963, 12.291], [13.949, 3.01, 8.629], [0.196, 9.945, 12.531], [13.397, 3.545, 3.139], [11.763, 6.644, 8.522], [6.32, 10.538, 1.175], [0.598, 14.366, 6.051], [4.517, 5.837, 10.928], [9.992, 2.927, 7.967], [0.454, 13.69, 13.359], [6.016, 6.75, 2.504], [11.296, 7.739, 12.6], [5.154, 14.056, 0.866], [0.546, 6.022, 11.481], [14.199, 6.606, 4.818], [10.777, 0.174, 11.558], [6.809, 0.133, 12.205], [7.48, 3.546, 10.621], [7.489, 6.794, 8.024], [4.826, 9.66, 8.928], [11.369, 13.321, 6.967], [1.882, 0.802, 2.781], [2.121, 11.234, 1.528], [11.459, 11.958, 0.112], [4.876, 3.522, 8.049], [3.934, 13.59, 8.957], [3.749, 7.121, 5.835], [8.126, 10.414, 12.25], [6.592, 3.239, 5.9], [2.954, 7.982, 14.183], [13.176, 10.402, 3.018], [9.463, 5.868, 4.572], [3.849, 1.639, 13.693], [9.115, 0.535, 0.877], [9.656, 1.87, 4.3], [2.509, 2.368, 10.916], [11.36, 4.084, 11.943], [8.572, 10.844, 7.983], [0.903, 8.543, 8.504], [1.922, 3.508, 5.408], [0.294, 13.066, 9.891], [14.3, 3.16, 13.867], [2.631, 11.263, 5.654], [11.702, 10.556, 9.52]]}}, "structure_relaxed_by_dft": {"cubic_cell_side_angstrom": 14.657, "positions_angstrom": {"Ge": [[1.685, 4.638, 9.573], [13.951, 12.703, 7.571], [3.121, 1.792, 7.333], [0.518, 13.207, 3.758], [10.771, 10.056, 3.533], [12.276, 9.098, 0.313], [13.557, 8.346, 10.74], [5.603, 13.541, 7.224], [13.555, 9.214, 5.33], [9.492, 7.158, 9.785], [3.79, 13.217, 2.775], [2.817, 8.882, 4.289], [7.183, 0.681, 2.525], [4.014, 10.606, 14.624], [5.813, 1.327, 9.93], [10.836, 13.465, 2.152], [12.479, 0.26, 13.769], [9.303, 5.395, 11.587], [5.635, 11.964, 10.446], [1.043, 7.621, 2.491], [12.656, 0.848, 5.717], [5.199, 9.243, 3.309], [8.577, 4.811, 6.786], [10.085, 9.244, 11.05], [2.717, 7.759, 11.669], [13.013, 11.947, 11.648], [1.58, 5.858, 7.014], [1.622, 1.257, 0.256], [5.746, 4.573, 13.382], [12.165, 6.081, 2.639], [9.076, 1.766, 12.506], [14.588, 1.891, 11.827], [11.976, 4.268, 9.387], [12.461, 2.474, 1.153], [9.263, 13.177, 13.543], [6.347, 11.063, 7.159], [2.085, 10.255, 10.678], [11.81, 3.372, 5.552], [9.033, 3.967, 2.889], [4.299, 4.958, 4.35], [4.437, 6.112, 0.609], [8.112, 12.783, 10.209], [0.323, 10.519, 6.867]], "Te": [[7.676, 0.131, 8.291], [6.708, 3.247, 1.821], [7.893, 6.477, 13.653], [9.177, 12.141, 3.621], [9.939, 8.514, 1.641], [2.439, 5.238, 2.244], [12.918, 0.12, 3.118], [10.554, 4.64, 0.824], [13.77, 6.81, 0.549], [7.072, 9.577, 5.126], [4.567, 0.41, 5.399], [11.016, 9.091, 5.956], [6.53, 8.176, 11.761], [3.901, 12.089, 12.482], [14.176, 3.31, 8.453], [0.167, 10.013, 12.638], [13.542, 3.746, 3.313], [11.8, 6.733, 8.567], [6.2, 10.74, 1.352], [0.557, 14.58, 6.194], [4.581, 5.909, 11.178], [10.025, 3.031, 8.146], [0.478, 14.192, 13.246], [6.132, 6.89, 2.529], [11.45, 7.757, 12.729], [5.318, 14.306, 0.806], [0.588, 6.1, 11.611], [14.4, 6.77, 4.83], [10.867, 14.304, 11.592], [7.088, 14.644, 12.459], [7.524, 3.531, 11.074], [7.523, 6.767, 8.138], [4.887, 9.844, 9.006], [11.528, 13.424, 6.932], [2.099, 0.753, 2.835], [2.04, 11.704, 1.238], [12.104, 12.384, 0.126], [5.085, 3.483, 8.183], [3.961, 13.834, 9.288], [3.892, 7.084, 6.107], [8.259, 10.469, 12.421], [6.766, 3.098, 5.985], [2.898, 8.18, 14.365], [13.353, 10.516, 3.061], [9.488, 5.968, 4.589], [3.988, 1.623, 13.793], [9.433, 0.603, 0.835], [9.757, 1.946, 4.368], [2.484, 2.463, 11.064], [11.538, 4.003, 11.954], [8.724, 11.082, 8.116], [0.884, 8.695, 8.608], [2.044, 3.554, 5.542], [0.091, 13.195, 9.973], [0.13, 3.333, 14.29], [2.519, 11.269, 5.632], [11.829, 10.574, 9.608]]}}, "run_times": ["melt and quench on a learned NEP in LAMMPS, and an anneal on PET-MAD-S 1.6, 6 runs (100 atoms): 816 to 1,167 s each on 4 vCPUs (Intel Xeon).", "r²SCAN+rVV10 relaxation in VASP, 4 runs (100 atoms): 527 to 2,730 s each on 16 vCPUs (AMD EPYC, Intel Xeon).", "r²SCAN response to a field in VASP, with no result: 60 s on 16 vCPUs (Intel Xeon).", "r²SCAN+rVV10 elastic constants in VASP, 4 runs (100 atoms): 691 to 1,778 s each on 16 vCPUs (AMD EPYC, Intel Xeon).", "HSE06 levels in VASP, 3 runs (100 atoms): 201 to 229 s each on 16 vCPUs (AMD EPYC, Intel Xeon).", "r²SCAN optical spectrum in VASP, 3 runs (100 atoms): 415 to 904 s each on 16 vCPUs (AMD EPYC).", "r²SCAN response to a field in VASP, 2 runs (100 atoms): 3,128 to 3,292 s each on 16 vCPUs (AMD EPYC).", "r²SCAN+rVV10 force constants in VASP, 2 runs (100 atoms): 483 to 620 s each on 16 vCPUs (AMD EPYC)."]}